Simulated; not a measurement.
{"formula": "Y2MgNi4Sn3", "space_group": "P-4m2", "property": "electric field gradients and quadrupole couplings", "method": {"name": "r²SCAN", "program": "our DFT code", "known_error": "In our tests on 74 crystals, 83 quadrupole couplings of various elements lay typically 10% from the measured ones, and within 25% four times in five, though small ones can be far off."}, "notes": ["The gradients are for atoms at rest. Vzz is the tensor's principal value of largest size. A coupling is the size of eQVzz/h, for the isotope's tabulated quadrupole moment Q (Stone, IAEA, INDC(NDS)-0833, 2021). A site's number counts its element's sites in the structure's order.", "Spin–orbit coupling is left out, which can move the gradients at and beside Sn. In our tests it moved some heavy elements' by next to nothing, and Bi's in Bi₂Se₃ by over half."], "caution": "Some of these results are doubtful; see the notes after them.", "values": {"sites": {"Y": {"Vzz_1e21_V_per_m2": 2.14, "asymmetry": 0.7}, "Mg": {"Vzz_1e21_V_per_m2": 0.22, "asymmetry": 0.0, "Vzz_axis": "along c", "isotope": "25Mg", "quadrupole_coupling_size_MHz": 1.04, "highest_NQR_line_MHz": 0.313}, "Ni1": {"Vzz_1e21_V_per_m2": null}, "Ni2": {"Vzz_1e21_V_per_m2": 0.66, "asymmetry": 0.0, "isotope": "61Ni", "quadrupole_coupling_size_MHz": 2.58, "highest_NQR_line_MHz": 1.29}, "Ni3": {"Vzz_1e21_V_per_m2": -2.93, "asymmetry": 0.4, "isotope": "61Ni", "quadrupole_coupling_size_MHz": 11.5, "highest_NQR_line_MHz": 5.88}, "Sn1": {"Vzz_1e21_V_per_m2": 3.12, "asymmetry": 0.0}, "Sn2": {"Vzz_1e21_V_per_m2": -0.97, "asymmetry": 0.59}}}, "structure": {"cell": {"a": 4.302, "c": 10.18}, "sites": [["Y", "2g", 0, 0.5, 0.2619], ["Mg", "1a", 0, 0, 0], ["Ni", "1c", 0.5, 0.5, 0.5], ["Ni", "1d", 0, 0, 0.5], ["Ni", "2g", 0, 0.5, 0.8673], ["Sn", "1b", 0.5, 0.5, 0], ["Sn", "2g", 0, 0.5, 0.6281]], "relaxed_in": "r²SCAN", "starting_structure": "a calculated one from the Alexandria database"}, "ground_state": {"method": "r²SCAN", "program": "our DFT code", "energy_above_hull_meV_per_atom": 65, "magnetic_order": "none"}, "notes_on_the_results": {"notes": ["In 10²¹ V/m², Vzz comes out as −0.04 (asymmetry 0.00) at Ni1. That isn't given as a value, since it changes much with the k-points.", "The gradient at Ni2 and Ni3 is less sure than the known error says. In our repeats of gradients over 0.3 × 10²¹ V/m² that passed our other checks, our DFT code's and VASP's sizes differed by over a quarter at 17 of 48 sites of Ni and 12 of 44 of Ir, against 4% of all others.", "At Y, Ni2, Ni3, Sn1 and Sn2, a coarser mesh of k-points may change the gradient by up to a quarter, or by 0.04 × 10²¹ V/m² where it is small."]}, "run_times": {"this_property": ["Our DFT code, r²SCAN single point with electric field gradients (10 atoms, 2,250 k-points): 37 s on 16 vCPUs (AMD EPYC).", "Our DFT code, r²SCAN single point with electric field gradients (10 atoms, 968 k-points): 72 s on 4 vCPUs (AMD EPYC).", "Together these used 15 vCPU-minutes."]}}